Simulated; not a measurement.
{"formula": "Cm2O3", "space_group": "P-3m1", "property": "relaxed structure and formation energy", "method": {"name": "r²SCAN", "program": "dft", "known_error": "On compounds of Pa to Cm in our tests, with or without rVV10, it missed over 50 measured formation enthalpies by 0.07 to 0.08 eV per atom and 147 volumes by 2.2% on average."}, "notes": ["DFT took every step of the relaxation. No distortion of lower symmetry was looked for, except any that an order of spins or orbitals brings, so the crystal may be unstable against one.", "The values with spin–orbit coupling rest on a further run, with no atom moved and the spins started along c. All the others leave it out. With Pa to Cm we haven't tested the coupling's effect on the formation energy against measurement, and it can differ much between functionals and between programs.", "The hull is built from a list of measured and predicted phases of these elements, in the same method. Most of those were relaxed by a learned potential and then loosely by DFT, which in a few left the potential's cell as it was.", "In our tests the cohesive energies of Th to Cm missed by up to 1 eV per atom.", "The density takes Cm's mass number as 247.", "A label such as O1 counts that element's sites, in the structure's order.", "Nearly all the compounds of Cm from which the hull is built are copies of like elements' compounds, so a missing competing phase is likelier than usual.", "Curium has no stable isotope, so this crystal is radioactive.", "Its gap is called direct or indirect in the zone of the magnetic cell, which is 4 times as large as the crystal's primitive cell and folds its bands.", "The gap in r²SCAN is typically 20 to 30% too narrow, by our tests.", "With spin–orbit coupling a gap in r²SCAN is usually too narrow, so it needn't be nearer the real one than the gap without.", "r²SCAN can choose the wrong magnetic order, or give one to a crystal that really has none."], "values": {"formation_energy_eV_per_atom": -3.491, "energy_above_hull_meV_per_atom": 8, "cohesive_energy_eV_per_atom": 6.71, "band_gap_eV": 3.03, "gap_is_direct": false, "least_direct_gap_eV": 3.2, "density_g_per_cm3": 12.03, "volume_Å3_per_atom": 14.97, "magnetic_order": "antiferromagnetic", "kind_of_order_is_decided_in_this_method": true, "net_moment_μB_per_formula_unit": 0.0, "formation_energy_with_spin_orbit_eV_per_atom": -3.468, "band_gap_with_spin_orbit_eV": 2.63, "dimensions_of_bonding": 3, "is_polar": false, "nearest_neighbours_Å": {"Cm–O": 2.29}, "neighbours": {"Cm": "7 O (3 at 2.29, 1 at 2.37 and 3 at 2.65 Å)", "O1": "6 Cm at 2.65 Å", "O2": "4 Cm (3 at 2.29 and 1 at 2.37 Å)"}, "shortest_distances_of_other_pairs_Å": {"Cm–Cm": 3.68}, "lowest_mixture_of_other_formulas": [{"formula": "Cm7O12", "space_group": "R-3", "share_of_atoms": 0.76, "formation_energy_eV_per_atom": -3.306, "structure_is_by_analogy": true}, {"formula": "CmO", "space_group": "P6_3/mmc", "share_of_atoms": 0.24, "formation_energy_eV_per_atom": -2.819, "structure_is_by_analogy": true}], "energy_above_that_mixture_meV_per_atom": -302}, "structure": {"cell": {"a": 3.801, "c": 5.982}, "sites": [["Cm", "2d", "1/3", "2/3", 0.2473], ["O", "1a", 0, 0, 0], ["O", "2d", "1/3", "2/3", 0.643]], "relaxed_in": "r²SCAN", "before_relaxation": {"source": "a guess, made by putting other elements into another crystal's structure, with its cell estimated from like compounds, by learned potentials and a fit to DFT's volumes", "space_group": "P-3m1", "cell": {"a": 3.805, "c": 5.987}, "sites": [["Cm", "2d", "1/3", "2/3", 0.2479], ["O", "1a", 0, 0, 0], ["O", "2d", "1/3", "2/3", 0.6452]]}}, "notes_on_the_results": {"notes": ["Through its 7 O, Cm shares edges with 12 Cm, and corners with 3 Cm.", "The formation energy is relative to antiferromagnetic distorted double hcp Cm and O₂ molecules.", "The crystal lies 8 meV per atom above another structure of this formula, one built by analogy with a form of Sm₂O₃, in space group Ia-3. That structure has a formation energy of −3.499 eV per atom and 16.7 Å³ per atom, and is listed with 40 atoms in its primitive cell. On its own mesh of k-points, that structure's gap is 2.0 eV in r²SCAN (a full calculation may find another magnetic order, and a gap that differs by about 1 eV).", "The relaxed crystal is itself among the listed phases, one built by analogy with a form of Nd₂O₃."]}, "run_times": {"relaxation_and_ground_state": ["r²SCAN single point, 11 runs (spin-polarised): from 9 s (5 atoms, 144 k-points, light settings) to 47 s (10 atoms, 72 k-points, light settings) on 4 vCPUs (Intel Xeon), summing to 3.9 min.", "r²SCAN single point, 3 runs (spin-polarised): from 15 s (20 atoms, 48 k-points, light settings) to 68 s (20 atoms, 252 k-points) on 16 vCPUs (Intel Xeon), summing to 2.0 min.", "r²SCAN relaxation (5 atoms, 144 k-points, spin-polarised, 6 steps): 51 s on 4 vCPUs (Intel Xeon).", "r²SCAN relaxation, 2 runs (spin-polarised): 64 s (10 atoms, 60 k-points, 8 steps) and 80 s (20 atoms, 36 k-points, 7 steps) on 16 vCPUs (Intel Xeon).", "r²SCAN single point with band energies, 4 runs (20 atoms, spin-polarised): from 24 s (24 k-points, bands at 16 k-points) to 2.3 min (252 k-points, bands at 105 k-points) on 16 vCPUs (Intel Xeon), summing to 5.6 min.", "r²SCAN+SOC single point with band energies, 2 runs (20 atoms, 24 k-points): 4.5 min (bands at 16 k-points) and 18 min (with a search for the band edges over many further k-points) on 16 vCPUs (Intel Xeon).", "Together these used 9.1 vCPU-hours."]}}